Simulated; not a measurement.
{"formula": "Hg2WO4", "space_group": "C2/c", "property": "band gap under pressure", "method": {"name": "r²SCAN, from cells of slightly less and more volume with the shape and atoms relaxed, at 0 K", "program": "dft", "known_error": "In our tests of r²SCAN on nine mostly stiff crystals without moments, the gap's dE/d ln V was on average 1.0 eV from the measured one and its dE/dP 7 meV per GPa, though a soft crystal's error per GPa can be many times that."}, "notes": ["The slopes leave out spin–orbit coupling, which can change them.", "The remaining notes are on the crystal's structure and ground state.", "The gap in r²SCAN is typically 20 to 30% too narrow, by our tests."], "caution": "Some of these results are doubtful; see the notes after them.", "values": {"gap_slope_with_pressure_meV_per_GPa": null, "gap_slope_with_log_volume_eV": 3.9, "least_direct_gap_slope_with_log_volume_eV": 4.26, "hydrostatic_bulk_modulus_GPa": null}, "structure": {"cell": {"a": 8.793, "b": 11.67, "c": 4.934, "beta": 114.98}, "sites": [["Hg", "8f", 0.1416, 0.1109, 0.4785], ["W", "4e", 0, 0.5981, 0.25], ["O", "8f", 0.1328, 0.4514, 0.1496], ["O", "8f", 0.1426, 0.3075, 0.7018]], "relaxed_in": "r²SCAN", "starting_structure": "a calculated one from the Materials Project"}, "ground_state": {"method": "r²SCAN", "program": "dft", "energy_above_hull_meV_per_atom": 0, "band_gap_eV": 2.18, "band_gap_with_spin_orbit_eV": 2.17, "magnetic_order": "none"}, "notes_on_the_results": {"notes": ["With 2% less and more volume (steps of 0.02 in ln V), and the shape and atoms relaxed, the pressure changes by +1.08 and −0.94 GPa, which is a bulk modulus of 50.6 GPa. Each 1% of volume changes a by 0.32%, b by 0.67% and c by 0.19%, and the angles too. Since layers, chains and molecules are too easily squeezed without dispersion forces, that modulus can't be trusted, and nor can a slope per GPa, so neither counts as a result.", "The r²SCAN gap changes by −81 meV when squeezed and by +75 meV when stretched, so dE/d ln V is 3.90 eV and dE/dP is −77.1 meV per GPa.", "The least direct gap changes by −87 meV when squeezed and by +84 meV when stretched, so its dE/d ln V is 4.26 eV and its dE/dP is −84.2 meV per GPa.", "The remaining notes are on the crystal's structure and ground state.", "An estimate puts this formula's other structure higher. It rests on a stored DFT result in the DFT code's r²SCAN+rVV10, shifted by a fit to the scale of the DFT code's r²SCAN. Only the shift depends on a structure that a learned potential relaxed."]}, "run_times": {"this_property": ["r²SCAN relaxation in a fixed cell, 7 runs (14 atoms, 200 k-points): from 12 s (1 step) to 28 s (4 steps) on 16 vCPUs (AMD EPYC), summing to 2.8 min.", "r²SCAN single point with band energies, 3 runs (14 atoms, 45 k-points): from 8 s (bands at 64 k-points) to 10 s (bands at 65 k-points) on 16 vCPUs (AMD EPYC), summing to 27 s.", "Together these used 51 vCPU-minutes."]}}